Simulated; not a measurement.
{"formula": "Ca2Ag2IrO6", "space_group": "C2/m", "property": "effective masses", "method": {"name": "r²SCAN without spin–orbit coupling or phonons, as the bare bands' conductivity masses, averaged over each edge's carriers at 300 K", "program": "The DFT code and BoltzTraP2 26.3.1", "known_error": "We have no test on magnets or on bands as narrow as its electrons', whose masses depend strongly on the functional, and whose real carriers often hop as small polarons."}, "notes": ["A carrier's mass is the harmonic mean over directions.", "The distance to the next band is the least at one k-point, among the states within 0.1 eV of the edge.", "Spin–orbit coupling on its heavy atoms can change the masses markedly.", "The moments are held in their order, which a real crystal may have lost at 300 K. Another order, even of nearly the same energy, can halve or double a heavy mass.", "The remaining notes are on the crystal's structure and ground state.", "The magnetic orders were compared without spin–orbit coupling, which is strong on Ir, and can change which is lowest.", "r²SCAN can choose the wrong magnetic order, or give one to a crystal that really has none."], "caution": "Some of these results are doubtful; see the notes after them.", "values": {"electron_mass_mₑ": 9.6, "electron_masses_by_direction_mₑ": {"at 9° from [101]": 7.6, "along b": 10, "at 13° from [10−1]": 12}, "electron_density_of_states_mass_mₑ": 5.6, "effective_density_of_conduction_states_at_300_K_per_cm3": 3.3e+20, "distance_to_the_next_conduction_band_of_its_spin_eV": 0.38, "hole_mass_mₑ": 2.8, "hole_masses_by_direction_mₑ": {"at 17° from [101]": 2.2, "along b": 3.1, "at 12° from [10−1]": 3.7}, "hole_density_of_states_mass_mₑ": 3.0, "effective_density_of_valence_states_at_300_K_per_cm3": 1.3e+20, "distance_to_the_next_valence_band_of_its_spin_eV": 0.33}, "structure": {"cell": {"a": 5.746, "b": 10.022, "c": 6.212, "beta": 95.69}, "sites": [["Ag", "4g", 0, 0.1476, 0], ["Ca", "4h", 0, 0.3352, 0.5], ["Ir", "2c", 0, 0, 0.5], ["O", "4i", 0.2952, 0, 0.6652], ["O", "8j", 0.121, 0.1441, 0.3259]], "relaxed_in": "r²SCAN", "starting_structure": "a calculated one from the Alexandria database"}, "ground_state": {"method": "r²SCAN", "program": "dft", "energy_above_hull_meV_per_atom": 70, "magnetic_order": "antiferromagnetic"}, "notes_on_the_results": {"notes": ["The gap of these bands, 0.39 eV, is well under HSE06's, 1.34, but HSE06 can overstate the gaps of such compounds, so either may be the nearer.", "The real crystal may be a metal, without these band edges.", "The magnetic cell is twice as large as the crystal's primitive cell. That folds the bands, so the next band can be the same one, brought from another wavevector.", "The remaining notes are on the crystal's structure and ground state.", "Without a U, the gap in r²SCAN of a compound with moments on an open d shell can be several times too narrow."]}, "run_times": {"this_property": ["r²SCAN single point with band energies, 5 runs (22 atoms, 288 k-points, spin-polarised): from 52 s (bands at 44 k-points) to 2.5 min (bands at 320 k-points) on 16 vCPUs (AMD EPYC), summing to 8.4 min.", "BoltzTraP2, band interpolation and Boltzmann transport (22 atoms, 10 bands, 308 irreducible k-points): 5 s on 4 vCPUs (AMD EPYC).", "Together these used 2.2 vCPU-hours."]}}